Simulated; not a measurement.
{"material": "amorphous La₈₀Ti₂₀ oxide", "nominal_atomic_percent": {"La": 30.77, "O": 61.54, "Ti": 7.69}, "how_its_cells_were_made": "The learned potential PET-MAD-S 1.6 cooled 6 melts of about 98 atoms (starting temperature 3600 to 4300 K) at 79 to 94 K/ps, with its pressure corrected to DFT's, to 45% of their starting temperature, and then to 300 K in a few ps. VASP, in r²SCAN+rVV10 without spin, then relaxed each glass's atoms and volume at 0 K. Springs kept the hot anions from pairing. So fast a quench leaves more disorder than a real glass has, and the composition may really crystallise or unmix.", "cell": "Number 2 of 6. One cell's values scatter about the glass's.", "atoms_in_the_cell": {"La": 30, "O": 59, "Ti": 7}, "structure": {"method": "A learned potential's quench, last relaxed in r²SCAN+rVV10 by our DFT code.", "cubic_cell_side_angstrom": 11.543, "positions_angstrom": {"La": [[3.91, 6.26, 0.15], [6.09, 7.37, 3.53], [0.24, 2.79, 6.17], [0.9, 10.71, 5.72], [1.74, 10.64, 10.35], [8.59, 8.38, 6.5], [8.67, 5.27, 0.72], [7.74, 1.35, 1.25], [5.67, 3.82, 3.14], [7.2, 7.06, 9.91], [0.37, 6.61, 6.24], [5.73, 10.91, 4.81], [0.35, 3.4, 2.44], [3.14, 1.73, 4.38], [0.24, 7.42, 2.6], [9.15, 5.05, 4.44], [5.77, 9.9, 11.53], [4.56, 8.69, 8.04], [0.05, 11.37, 2.23], [3.82, 0.69, 7.96], [10.59, 2.31, 10.9], [9.26, 3.87, 8.27], [6.07, 5.59, 6.78], [3.5, 1.86, 0.68], [2.02, 3.76, 9.66], [9.7, 9.63, 10.78], [8.62, 9.67, 2.78], [7.38, 11.53, 8.71], [11.45, 6.75, 9.83], [6.07, 3.39, 10.31]], "O": [[2.09, 6.82, 4.29], [10.67, 9.24, 1.7], [10.57, 0.75, 6.42], [1.51, 4.16, 4.54], [0.98, 1.17, 4.03], [9.86, 2.49, 4.42], [5.63, 10.63, 7.18], [8.29, 10.77, 0.77], [1.18, 2.83, 0.36], [9.57, 10.49, 8.28], [9.12, 1.58, 8.91], [4.45, 7.41, 5.82], [6.8, 8.51, 1.74], [7.27, 4.92, 8.74], [10.28, 10.85, 4.27], [0.39, 8.83, 10.57], [10.49, 4.61, 10.13], [1.56, 4.95, 7.37], [8.29, 3.16, 11.36], [10.35, 7.36, 7.74], [2.02, 5.98, 10.36], [0.96, 11.27, 8.02], [6.24, 0.68, 10.77], [7.29, 9.22, 4.68], [1.69, 9.54, 3.46], [2.93, 1.48, 9.95], [7.44, 5.22, 2.8], [7.93, 0.39, 3.53], [10.3, 1.68, 1.6], [10.43, 5.25, 2.34], [3.93, 3.94, 11.03], [5.74, 2.57, 1.34], [4.31, 9.14, 3.81], [7.86, 0.78, 6.16], [3.21, 3.36, 2.64], [3.18, 11.36, 5.73], [4.19, 4.59, 5.12], [3.69, 9.0, 1.08], [2.69, 2.49, 6.67], [7.49, 3.78, 5.95], [6.0, 2.04, 7.93], [4.21, 4.49, 7.98], [2.12, 11.28, 1.19], [10.46, 7.32, 4.53], [10.42, 4.67, 6.39], [2.02, 8.62, 6.37], [11.54, 2.39, 8.49], [4.29, 0.05, 2.72], [6.71, 7.66, 7.7], [3.83, 10.34, 9.4], [7.36, 9.48, 9.94], [4.41, 5.84, 2.68], [7.62, 6.56, 5.32], [9.36, 7.23, 11.05], [11.06, 0.08, 10.33], [1.73, 5.58, 2.0], [5.53, 1.88, 4.94], [6.35, 5.48, 11.44], [5.0, 7.78, 10.19]], "Ti": [[9.3, 0.82, 4.83], [6.71, 2.19, 6.27], [10.73, 0.41, 8.35], [2.78, 5.16, 3.39], [3.08, 8.22, 4.94], [3.2, 10.1, 2.38], [3.11, 4.27, 6.61]]}}, "density": {"method": "The volume that VASP's r²SCAN+rVV10 gave after the learned potential's quench.", "known_error": "It was 4% from the measured density (root mean square) in 45 oxide glasses and dense films.", "g_per_cm3": 5.88}, "thermal_conductivity": {"method": "Calculated by the harmonic theory of Allen and Feldman, in r²SCAN+rVV10 without spin, by our plane-wave PAW DFT code. That relaxed the cell's atoms again at its volume, to 0.003 eV/Å, and found its force constants by perturbation theory, at 500 eV and Γ. They were interpolated to 4×4×4 wavevectors, with the long-ranged forces of the Born charges. A mode's diffusivity sums its couplings to the others by the heat flux, and we gave that sum's delta function a Gaussian's standard deviation of 0.9 meV, which is four spacings of the lower half of the modes. The modes have Bose–Einstein statistics, and the structure is frozen at every temperature. Anharmonicity, the long free paths of sound waves, any electrons' heat and a film's interfaces are left out.", "known_error": "It usually reads low, and it failed its check on films. For about 55 bulk oxide glasses at room temperature, it gave a median 0.8 of the measured value, and 0.65 to 1.1 for eight in ten. About a quarter of those were measured as diffusivities, which we multiplied by our own heat capacities. For 19 oxide and nitride films the median was 0.8 too, but that range was 0.5 to 1.6, and it predicted the changes between one laboratory's films no better than assuming none. In–Zn and In–Ga–Zn oxides read 0.45 to 0.75, and no oxide of Hf or Zr could be checked. Other temperatures are nearly unchecked, and the cold values can be much lower still, as Si₃N₄'s was at 100 K.", "at_300_k_w_per_m_k": 0.73, "along_x_y_and_z_at_300_k_w_per_m_k": [0.752, 0.733, 0.706], "by_temperature_w_per_m_k": {"100 K": 0.418, "150 K": 0.549, "200 K": 0.635, "250 K": 0.692, "300 K": 0.73, "400 K": 0.775, "500 K": 0.798, "600 K": 0.812}}, "dielectric_response": {"method": "Perturbation theory in r²SCAN+rVV10 by our DFT code, on a shifted 2×2×2 mesh, with the ions' part from the harmonic modes at Γ. One soft mode can dominate that part in a cell.", "known_error": "These weren't themselves checked against measurements. In 356 oxide cells both constants were a median 2% above those of a method in VASP, whose static constant erred by about 25% against measured oxides. That one was 1.6 to 1.8 times too high for five of nine films with much La or Zr, and only 0.4 to 0.6 of the four highest measured constants, those of Nb₂O₅, SrTa₂O₆, LaLuO₃ and a bismuth borate.", "electronic_dielectric_constant": 4.35, "static_dielectric_constant": 24.6, "mean_born_charges_e": {"La": 4.11, "O": -2.59, "Ti": 4.23}}, "run_times": ["r²SCAN+rVV10 relaxation, perturbation theory with a field and Allen–Feldman sums in our DFT code (96 atoms): 576 s on 16 vCPUs (AMD EPYC)."]}